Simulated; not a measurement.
{"formula": "Y4RhPt3", "space_group": "Pmm2", "property": "surface energy and work function", "of": {"face": "(0 1 1)", "terminations": ["half a plane of Pt, with Pt at 0.69 Å, Y at 0.90 Å, Y at 1.81 Å and Pt at 2.01 Å beneath it as cut", "half a plane of Pt, with Y at 0.24 Å, Y at 1.11 Å and Rh at 1.32 Å beneath it as cut"]}, "method": {"name": "r²SCAN on a slab", "program": "dft", "known_error": "In our r²SCAN tests, work functions were 0.2 eV too low on average and up to 0.7 (37 faces of 16 crystals), and five elements' mean surface energies within 21% of measurement; compounds' are untested."}, "notes": ["The surface stress is rough: in our test on one face of a metal, it went from 0.8 to 1.9 N/m with the mesh and the thickness.", "The cut leaves half of one plane on each side, and a face that ends in a whole plane can have very different values.", "The cut breaks 21.9 Y–Pt (2.91 to 3.09 Å), 6.9 Y–Y (3.62 to 3.69 Å), 4.6 Y–Rh (2.94 Å), 2.3 Pt–Pt (2.85 Å) and 2.3 Rh–Pt (2.86 Å) bonds per nm², for the two new faces together.", "The slab's two sides differ, so its energy and stress are their means, and any pair of numbers is in the order of the terminations.", "The slab is bare and stoichiometric. A learned potential (PET-OMat) chose its cut and starting positions, from which r²SCAN relaxed it, with its middle held. A reconstruction may have been missed, and no other thickness was tried.", "The values leave out spin–orbit coupling."], "structure": {"cell": {"a": 3.788, "b": 4.374, "c": 10.559}, "sites": [["Y", "1a", 0, 0, 0], ["Y", "1b", 0, 0.5, 0.2845], ["Y", "1c", 0.5, 0, 0.5091], ["Y", "1d", 0.5, 0.5, 0.7826], ["Rh", "1a", 0, 0, 0.7341], ["Pt", "1b", 0, 0.5, 0.5602], ["Pt", "1c", 0.5, 0, 0.2313], ["Pt", "1d", 0.5, 0.5, 0.0587]], "relaxed_in": "r²SCAN", "starting_structure": "a calculated one from the Alexandria database", "slab": {"atoms": 48, "thickness_A": 12.1, "surface_cell": {"a": 7.58, "b": 11.43, "gamma": 90.0}}}, "values": {"mean_surface_energy_J_per_m2": 1.53, "work_function_eV": [3.76, 3.19], "mean_tensile_surface_stress_averaged_over_directions_N_per_m": 0.7, "outer_atoms_move_out_from_slab_middle_A": [{"Pt": -0.14}, {"Pt": -0.25}]}, "ground_state": {"method": "r²SCAN", "program": "dft", "energy_above_hull_meV_per_atom": 21, "magnetic_order": "none"}, "notes_on_the_results": {"notes": ["Another cut of this face gives 1.52 J/m², as the mean of its two sides."]}, "run_times": {"this_property": ["The learned potential PET-OMat, first guess at the structure, which DFT may not use (8 atoms): 8 s on 4 vCPUs (AMD EPYC).", "The learned potential PET-OMat, screening and relaxations of candidate slabs, 3 runs (at most 112 atoms): from 24 s (1 face) to 2.4 min (13 faces) on 16 vCPUs, summing to 3.5 min.", "r²SCAN relaxation in a fixed cell, 5 runs (cell with vacuum): from 13 s (8 atoms, 90 k-points, 4 steps) to 3.4 min (48 atoms, 20 k-points, 5 steps) on 16 vCPUs (Intel Xeon), summing to 7.6 min.", "r²SCAN single point, 2 runs (8 atoms, 195 k-points, cell with vacuum): 66 to 69 s each on 4 vCPUs (Intel Xeon).", "r²SCAN single point, 7 runs: from 16 s (8 atoms, 1,365 k-points) to 2.5 min (48 atoms, 40 k-points, cell with vacuum) on 16 vCPUs (Intel Xeon), summing to 7.6 min.", "Together these used 5.2 vCPU-hours.", "These runs were for 5 cuts of its faces together."]}}